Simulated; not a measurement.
{"formula": "Sc2MgN", "space_group": "Cmcm", "property": "electron–phonon coupling and superconductivity", "method": {"name": "An attempt at harmonic phonons and their coupling to the electrons by linear response in r²SCAN, without spin–orbit coupling", "program": "dft", "known_error": "In our tests, several metals that have been made had an imaginary phonon in PBEsol, and of the 48 that didn't, three had one in r²SCAN."}, "notes": ["The run wasn't on the structure given, but on the one to which it relaxes again in r²SCAN without moments."], "caution": "The crystal's structure or ground state is in some doubt; see the notes after the results.", "values": {"electron_phonon_coupling_lambda": null, "superconducting_temperature_K": null}, "structure": {"cell": {"a": 3.203, "b": 18.86, "c": 4.596}, "sites": [["Sc", "4c", 0, 0.125, 0.25], ["Sc", "4c", 0, 0.2862, 0.25], ["Mg", "4c", 0, 0.4569, 0.25], ["N", "4c", 0, 0.7051, 0.25]], "relaxed_in": "r²SCAN", "starting_structure": "a calculated one from the Alexandria database"}, "ground_state": {"method": "r²SCAN", "program": "dft", "energy_above_hull_meV_per_atom": 59, "magnetic_order": "ferromagnetic", "kind_of_order_is_decided_in_this_method": false}, "notes_on_the_results": {"notes": ["No value is given. The ground state has moments, which a run in PBEsol didn't keep, and this calculation is of the crystal without them.", "In r²SCAN it has an imaginary harmonic phonon, of 5.1i meV at q = (0, 1, 0) in the reciprocal axes of the cell that is given. The crystal may distort, or be held by its atoms' own motion, or the functional may be wrong. In that phonon, Mg has 66% of the atoms' mean square displacement, Sc 24% and N 10%. That displacement is 100% along a. Of the mean square motion between Mg and its nearest neighbours (Mg), nearly all is across the bonds. There were 2 runs, in which the phonons' mesh, the k-points and the Fermi surface's mesh stood for supercells of the following widths. At 12, 37 and 99 Å, a calculated phonon was imaginary, at 2.0i meV. At 14, 28 and 111 Å, a calculated phonon was imaginary, at 5.1i meV.", "The remaining notes are on the crystal's structure and ground state.", "The magnetic order is undecided, since the lowest states are too close to rank with confidence. DFT often gives a metal weak moments that the real one lacks, so this one's may not be real."]}, "run_times": {"this_property": ["r²SCAN single point, 2 runs (8 atoms): 7 s (80 k-points) and 37 s (640 k-points) on 4 vCPUs (Intel Xeon).", "r²SCAN relaxation (8 atoms, 336 k-points, 5 steps): 11 s on 16 vCPUs (Intel Xeon).", "r²SCAN DFPT electron–phonon coupling with its ground state, Boltzmann resistivity and Eliashberg equations, completed despite an imaginary phonon (8 atoms, 405 k-points, 15-point q-mesh, 7,680-point fine k- and q-mesh): 25 min on 60 vCPUs (Intel Xeon).", "r²SCAN DFPT electron–phonon coupling with its ground state, Boltzmann resistivity and Eliashberg equations, stopped early after an imaginary phonon (8 atoms, 288 k-points, 36-point q-mesh): 3.3 min on 60 vCPUs (Intel Xeon).", "Together these used 28 vCPU-hours."]}}